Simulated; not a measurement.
{"formula": "NiRu4Al5", "space_group": "P4/mmm", "property": "optical response and colour of a metal", "method": {"name": "r²SCAN", "program": "dft", "known_error": "In our tests on 21 metals, its reflectance near 633 nm missed the measured one by 4 percentage points in the median, but by 19 to 28 in copper, TiN and AuAl₂, and in an earlier test by 38 in VN."}, "notes": ["The spectrum is that of independent particles, without local fields or spin–orbit coupling. The free electrons' damping isn't calculated, but taken as 0.1 eV. The transitions between bands are smeared by 0.1 eV, and their lifetimes, which would smooth peaks and dips, are left out.", "A reflectance is a flat surface's at normal incidence, and the colour is that of its mirror reflection in daylight. They and ε are means over polarisations. The film is free-standing and has that mean ε, and the sunlight is AM1.5G. The sphere is far smaller than the wavelength, and a value for a range is a mean over photon energy.", "The lowest plasmon is taken as the first energy at which ε₁ rises through zero with an ε₂ under 2, or under 5 if that zero is sharp. The strongest peak of energy loss can lie far higher. Over 8 eV ε₁ often grazes zero, so the plasmon can be many eV wide, and another zero could have counted. Its energy hasn't been tested against measurement."], "values": {"unscreened_plasma_energy_of_free_electrons_eV": 5.99, "least_unscreened_plasma_energy_over_polarisations_eV": 4.71, "polarisation_of_plasmon_and_onset": "across c", "lowest_plasmon_eV": 22.94, "interband_onset_eV": null, "reflectance_percent": {"450 nm": 38, "550 nm": 36, "633 nm": 48, "650 nm": 52}, "permittivity_at_633_nm": {"ε1": -2.8, "ε2": 6.3}, "interband_ε2": {"0.5 eV": 64, "0.75 eV": 30, "1 eV": 16, "1.25 eV": 9.9, "1.5 eV": 6.8, "2 eV": 6.0, "3 eV": 9.2, "5 eV": 6.5}, "plasmonic_quality_−ε1/ε2_at_633_nm": 0.44, "colour_CIELAB": {"L*": 68, "a*": 9, "b*": 0, "C*": 9}, "sunlight_absorbed_by_an_opaque_piece_percent": 36, "daylight_through_a_10_nm_film_percent": 49, "width_of_hyperbolic_range_eV": 0.0, "absorption_of_a_small_sphere_in_water_um2_per_um3": {"400 to 700 nm": 25, "700 to 1350 nm": 6.1}, "mean_interband_ε2_from_800_to_2500_nm": 21}, "structure": {"cell": {"a": 2.979, "c": 14.639}, "sites": [["Ni", "1a", 0, 0, 0], ["Ru", "2g", 0, 0, 0.1932], ["Ru", "2g", 0, 0, 0.3981], ["Al", "1d", 0.5, 0.5, 0.5], ["Al", "2h", 0.5, 0.5, 0.0973], ["Al", "2h", 0.5, 0.5, 0.2965]], "relaxed_in": "r²SCAN", "starting_structure": "a calculated one from the Alexandria database"}, "ground_state": {"method": "r²SCAN", "program": "dft", "energy_above_hull_meV_per_atom": 31, "magnetic_order": "none"}, "notes_on_the_results": {"notes": ["The free electrons' plasma energy is 5.99 eV (6.5 across c and 4.7 along c). The plasmon is given for light polarised across c, where the crystal conducts best. That polarisation's ε₁ first rises through zero at 2.20 eV, but with an ε₂ of 7.1 that is too damped to count as a plasmon. The lowest zero that is sharp, or has little loss, is the plasmon at 22.94 eV.", "Up to 8 eV, the mean ε₂ of the transitions between bands has local peaks of 9.6 at 2.8 eV and 9.4 at 7.1 eV. For light polarised across c, the ε₂ of the transitions between bands is already over 1 at 0.3 eV, the lowest energy that is looked at, so no onset is given. A clear window, in which it stays under 1 just above the plasmon, is looked for only where the plasmon lies under 5 eV.", "At 633 nm, by axis, ε is −3.9 + 6.0i across c and −0.73 + 7.0i along c. Depending on the polarisation, it reflects 52% across c and 39% along c, a contrast of 13 points.", "Between 0.5 and 5 eV, a small sphere of it in water absorbs with its most prominent peak at 1.96 eV, where its cross-section for each volume is 32 μm² per μm³ and ε is −3.8 + 6.0i for the polarisation that absorbs most. By 5 eV that cross-section has risen further, to 63. The sphere's plasmon needs ε₁ near −3.5 and a small ε₂.", "From 4.72 eV to 5.12 eV, ε₁ is negative for one polarisation and positive for another, and that is the widest of several such stretches. But to count as hyperbolic it has to be larger in size than ε₂ in both, and no such range is 0.05 eV wide. Within that stretch it comes nearest at 4.96 eV, where ε is −0.42 + 6.8i across c and 0.79 + 6.8i along c."]}, "run_times": {"this_property": ["r²SCAN single point with independent-particle optics (10 atoms, 484 k-points, 242-point k-mesh for the optics, 117 bands, k·p interpolation between the k-points): 83 s on 4 vCPUs (AMD EPYC)."]}}